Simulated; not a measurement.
{"formula": "Sr2BiRuO6", "space_group": "P2_1/c", "property": "orbital make-up of the electronic states", "method": {"name": "r²SCAN, with Löwdin's projections of the states", "program": "our DFT code", "known_error": "In our tests on 61 crystals, our DFT code and VASP agreed within 0.05 eV on a centre and 1 point on a share nine times in ten, but another choice of orbitals often changes a share by 10 to 60% of itself, and typically moves a centre by 0.1 eV, or by 0.3 for an early metal's d and 0.7 for a metal's p."}, "notes": ["Our DFT code projects the states on free atoms' orbitals, made orthogonal by Löwdin's method, and our own script averages over energy, so counts and shares are approximate.", "A shell's centre is the mean energy of the middle 80% of its filled states, over all its element's atoms, and its marks are the means around their 10% and 90% points. Its count includes its share of the bonds, so a formally empty shell has one too.", "What a shell has below the lowest energy that is counted, as in the 2s bands of N, O and F, is left out, so its count can be short.", "Energies are from the valence-band top, and states are counted down to −12 eV, or −17 for Bi 6s. A shell may have gaps between its marks, so its centre is a mean and needn't be a level. Weight in a distant band can pull a mark far out, and the centre too.", "The shares of the highest filled and the lowest empty state are means over any states that are degenerate with them. Those within 0.3 eV can differ, since a flatter band nearby can outweigh that state.", "The rest of the states lies in shells that aren't named, such as most elements' outer s, or in no orbital, as between the atoms. Most metals' empty p shells aren't projected on, so their neighbours' counts and shares take in part of that weight.", "The empty d shell of Sr is projected on for the shares, and not for the counts.", "The d shell of Sr is wide enough to take in part of the neighbours' states, so its weight in the filled states can be too high.", "These states are calculated without spin–orbit coupling, which would split Bi 6p.", "The remaining notes are on the crystal's structure and ground state.", "With spin–orbit coupling a gap in r²SCAN is usually too narrow, so it needn't be nearer the real one than the gap without.", "The magnetic orders were compared without spin–orbit coupling, which is strong on Ru, and can change which is lowest.", "r²SCAN can choose the wrong magnetic order, or give one to a crystal that really has none."], "caution": "The crystal's structure or ground state is in some doubt; see the notes after the results.", "values": {"filled_shells": {"Bi 6s": {"electrons_per_atom": 1.7, "centre_eV": -8.62, "lower_mark_eV": -10.4, "upper_mark_eV": -0.7}, "Bi 6p": {"electrons_per_atom": 1.3, "centre_eV": -4.76, "lower_mark_eV": -6.3, "upper_mark_eV": -2.2}, "Ru 4d": {"electrons_per_atom": 5.6, "centre_eV": -4.37, "lower_mark_eV": -6.2, "upper_mark_eV": -0.7}, "O 2p": {"electrons_per_atom": 5.1, "centre_eV": -3.03, "lower_mark_eV": -5.7, "upper_mark_eV": -1.3}}, "shares_within_0.3_eV_of_the_valence_band_top_percent": {"O 2p": 67, "Bi 6s": 14, "Ru 4d": 12, "Sr 4d": 2, "the rest": 4}, "shares_within_0.3_eV_of_the_conduction_band_bottom_percent": {"Ru 4d": 63, "O 2p": 25, "Bi 6p": 5, "Sr 4d": 3, "the rest": 4}, "shares_of_the_highest_filled_state_percent": {"O 2p": 75, "Bi 6s": 22, "Sr 4d": 1, "the rest": 3}, "shares_of_the_lowest_empty_state_percent": {"Ru 4d": 65, "O 2p": 18, "Bi 6p": 9, "Sr 4d": 2, "the rest": 6}}, "structure": {"cell": {"a": 5.797, "b": 5.945, "c": 10.06, "beta": 124.72}, "sites": [["Sr", "4e", 0.2617, 0.0471, 0.7498], ["Bi", "2a", 0, 0, 0], ["Ru", "2d", 0.5, 0, 0.5], ["O", "4e", 0.1831, 0.0313, 0.272], ["O", "4e", 0.2699, 0.6868, 0.0436], ["O", "4e", 0.369, 0.2277, 0.051]], "relaxed_in": "r²SCAN", "starting_structure": "a calculated one from the Alexandria database"}, "ground_state": {"method": "r²SCAN", "program": "our DFT code", "energy_above_hull_meV_per_atom": 23, "magnetic_order": "antiferromagnetic"}, "notes_on_the_results": {"notes": ["The remaining notes are on the crystal's structure and ground state.", "Without a U, the gap in r²SCAN of a compound with moments on an open d shell can be several times too narrow."]}, "run_times": {"this_property": ["Our DFT code, r²SCAN single point with density of states, 2 runs (20 atoms, 100 k-points, 700-point k-mesh for the density of states, spin-polarised): 2.6 min each on 16 vCPUs (AMD EPYC).", "Of these, the runs added for the analysis of the shells (methods run: r²SCAN) used 41 vCPU-minutes.", "Of these, the runs added for the analysis of the band edges (methods run: r²SCAN) used 41 vCPU-minutes.", "A calculation may also rest on runs that weren't added for it."]}}